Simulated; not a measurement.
{"material": "amorphous SiO₂/largely crystalline HfO₂ with an oxide layer of Mg, at 10.9×10¹⁴ cations/cm²", "family": "thinner and thicker dipole layers between amorphous silica and largely crystalline hafnia", "design": {"dopant": "Mg", "codopant": null, "share": 50, "cations": 12}, "added_cations_1e14_per_cm2": {"Mg": 10.88}, "method": "Learned potentials made this structure. NEP89 quenched the two films, and PET-MAD relaxed them, and then, with every mass set to 25 u, melted the middle of the stack at 5000 K, held it at 3200 K for 4.5 ps, cooled it to 1400 K in 9 ps and then to 100 K, and relaxed it. r²SCAN at 500 eV (PAW, Γ point, dipole correction) then relaxed it for up to 12 steps, towards 0.12 eV/Å. Atoms tagged 0 stayed where the potentials put them, and those tagged 2 moved as one body. The undoped stacks' and crystalline oxides' values were calculated beforehand in the DFT code, with the same PAW files. A threshold shift is the vacuum step of a blank, which is the same stack with a layer of HfO₂, less this stack's. The blank's layer has as many cations as this one. What HSE06 adds to the blank is taken from a blank with eight. No cell was tested for whether bonds still join the silica to the hafnia.", "check_against_measurements": "At this dose the method failed its check. With La, Al and Y, mean shifts from the blank were 0.37 V off, where predicting no shift gives 0.29, though the three came out in the measured order. From the stack with no layer, which wasn't the check's zero, they were 0.20 V off. The measured values were interpolated or scaled from other doses, and the other elements and quantities are unchecked at this one. Measured with Mg alone, in other stacks: −0.2 V (Ritzenthaler et al., ICICDT 2015) and −0.5 V (Sato et al., VLSI Symposium 2008), both at unknown doses.", "limits": "There is no silicon channel, gate metal or fixed charge, and the layer was put at the interface by hand. The potentials have no explicit long-range electrostatics. PET-MAD's energies favour large dipoles more than r²SCAN's do, so it probably exaggerates differences between layers. The slab's free faces can set its gap. The melt's height is fixed by an assumed volume for each oxide, which the added thickness mostly repeats.", "note": "This is one small glass. Its step scatters from glass to glass by 0.6 to 1.2 V, depending on the layer, so only the mean of many is a prediction. A state's shares are as the DFT code divides it among the atoms, and another division would give other shares.", "zero_of_the_shifts": "The blank only adds HfO₂ to HfO₂, which should shift nothing, yet its vacuum step lies 0.41 ± 0.05 V from that of the stack with no layer, for an unknown cause. So the zero of these shifts is unsure by about that much, and those from the blank were mostly more negative than the measured ones.", "threshold_shift_of_all_cells_V": {"mean": -0.498, "standard_error": 0.091, "cells": 128, "mean_from_the_stack_with_no_layer": -0.088}, "r2SCAN": {"vacuum_step_hafnia_less_silica_eV": -0.947, "slab_gap_eV": 4.299, "highest_filled_state_shares": {"O": 0.93, "Si": 0.03, "Hf": 0.0, "Mg": 0.04}, "lowest_empty_state_shares": {"O": 0.4, "Si": 0.0, "Hf": 0.58, "Mg": 0.02}, "threshold_shift_V": -0.884, "largest_force_left_eV_per_angstrom": 0.416, "dopants": {"Mg": {"effective_coordination_number": 4.3, "oxygen_bond_angstrom": 2.027, "share_of_its_oxygens_on_Si": 0.49, "share_of_its_oxygens_on_Hf": 0.59}}, "Si_O_Si_bridges": 40, "oxygens_on_one_Si": 17, "O_O_bonds": 0}, "structure_from_the_learned_potentials": {"cell_angstrom": [10.5, 10.5, 29.0], "elements": "O Si O Si O O O Si Si Si Si O O O O O O O Si O O O O O O O O Si Si O O O Si Si Si Si O O O O O Si O Si Si O O Si O O O Si Si Si O O Si O O O O O O O O O O Si Si O O Si O O O Hf Hf O O O O Hf Hf O O Hf O O O Hf Hf O Hf O O O O O O Hf Hf Hf O Hf Hf O O O O O O O O O Hf Hf Hf O O O O Hf Hf O O O Hf O O Hf O Hf Hf O Hf O O O O Hf O O O O O O O O Mg O O O Mg Mg O O Mg Mg O Mg Mg Mg Mg Mg Mg Mg O O", "tags": "000111001000100001110011001000101100001100001110000111111100111110111110122111221122221221111121112222111211111111122221222222111121212122122222111111111111111111111111", "positions_angstrom": [[5.39, 8.342, 5.946], [2.246, 3.444, 6.03], [2.34, 6.485, 8.014], [3.584, 8.779, 11.061], [8.507, 2.103, 9.532], [5.821, 4.406, 15.277], [1.194, 2.421, 5.313], [0.856, 8.887, 6.529], [8.794, 3.597, 9.427], [4.861, 2.137, 6.645], [2.404, 6.354, 6.385], [0.125, 1.775, 7.638], [9.629, 9.144, 10.421], [1.341, 10.381, 6.091], [5.27, 7.155, 8.262], [6.27, 3.005, 6.657], [5.158, 4.375, 8.505], [3.654, 3.823, 10.415], [2.07, 0.936, 11.033], [7.71, 2.296, 12.12], [3.773, 2.955, 5.738], [7.704, 4.504, 8.541], [0.485, 8.474, 12.543], [3.581, 3.901, 13.27], [3.962, 6.274, 6.017], [1.108, 8.76, 8.126], [2.696, 7.729, 10.202], [6.443, 4.4, 7.51], [5.823, 9.786, 6.56], [7.312, 9.922, 5.971], [7.366, 0.005, 10.496], [1.628, 7.661, 5.79], [8.191, 3.806, 12.379], [6.725, 1.338, 11.223], [0.986, 2.712, 8.618], [5.941, 8.342, 9.118], [6.418, 5.698, 6.518], [5.719, 9.681, 8.189], [2.932, 10.164, 10.573], [7.038, 4.803, 12.922], [4.353, 1.982, 8.196], [0.433, 1.247, 6.134], [5.031, 0.62, 6.087], [8.786, 10.09, 6.524], [10.192, 7.887, 11.286], [5.173, 8.548, 10.522], [5.593, 6.729, 14.376], [1.553, 7.498, 9.028], [9.752, 8.802, 6.261], [9.444, 0.815, 5.672], [1.853, 4.984, 5.695], [2.936, 3.489, 14.726], [2.948, 3.453, 11.832], [6.31, 9.899, 16.775], [0.801, 0.761, 11.978], [1.463, 2.734, 14.647], [6.638, 5.475, 14.343], [3.085, 1.842, 11.927], [0.121, 3.906, 9.265], [8.699, 10.322, 8.139], [7.522, 8.226, 9.37], [8.792, 4.343, 10.943], [6.059, 0.527, 12.474], [0.372, 6.929, 10.002], [1.686, 1.78, 9.711], [2.088, 3.343, 7.629], [1.391, 3.925, 11.851], [8.367, 9.65, 9.558], [4.698, 3.079, 9.388], [5.745, 2.284, 10.345], [7.945, 6.162, 15.084], [5.295, 6.881, 6.66], [7.653, 8.95, 16.643], [7.544, 0.678, 23.683], [7.215, 9.428, 21.87], [4.331, 6.174, 16.1], [1.883, 1.168, 16.26], [3.302, 4.531, 19.78], [9.984, 0.683, 23.632], [4.687, 9.434, 21.674], [3.257, 0.362, 19.627], [5.085, 5.79, 19.332], [0.853, 4.178, 22.159], [2.293, 4.176, 23.685], [4.734, 7.682, 23.632], [8.689, 5.928, 23.259], [0.436, 4.696, 19.368], [7.543, 4.178, 23.687], [1.966, 2.428, 21.871], [3.303, 2.478, 19.537], [9.498, 8.107, 17.248], [7.034, 3.463, 17.491], [9.254, 2.517, 15.254], [9.893, 9.442, 18.609], [2.294, 0.677, 23.685], [7.735, 8.829, 13.425], [0.652, 7.56, 20.102], [0.698, 0.668, 20.09], [7.216, 2.429, 21.872], [3.438, 5.927, 23.26], [3.439, 9.426, 23.258], [6.103, 4.179, 22.16], [0.998, 7.301, 17.618], [5.797, 2.567, 16.261], [1.463, 9.491, 19.258], [1.966, 9.428, 21.87], [4.779, 2.496, 18.276], [6.211, 4.173, 20.008], [9.402, 3.666, 13.471], [6.592, 0.91, 17.284], [10.443, 1.558, 16.665], [8.773, 2.01, 19.142], [9.628, 0.951, 14.079], [5.769, 7.589, 20.026], [10.358, 2.98, 18.281], [0.852, 0.678, 22.159], [8.689, 2.428, 23.26], [9.984, 4.183, 23.629], [9.938, 2.435, 21.675], [3.752, 2.285, 15.581], [7.544, 7.678, 23.684], [0.853, 7.678, 22.157], [8.689, 9.428, 23.259], [2.293, 7.676, 23.683], [9.937, 9.437, 21.673], [9.937, 5.937, 21.673], [1.924, 6.249, 19.094], [1.888, 10.013, 17.382], [8.735, 6.541, 18.156], [4.673, 9.381, 19.586], [1.966, 5.926, 21.87], [6.751, 2.35, 19.175], [6.103, 7.678, 22.159], [6.138, 0.583, 20.028], [6.102, 0.677, 22.158], [7.342, 2.049, 15.03], [7.216, 5.927, 21.873], [9.984, 7.683, 23.63], [3.049, 8.129, 19.556], [3.438, 2.427, 23.261], [4.688, 2.434, 21.676], [4.733, 4.182, 23.632], [4.734, 0.679, 23.631], [4.687, 5.936, 21.675], [9.439, 6.642, 11.989], [9.51, 3.945, 16.784], [1.89, 2.47, 18.096], [4.006, 8.77, 12.605], [1.683, 8.434, 16.071], [3.546, 6.173, 17.96], [2.967, 4.816, 15.608], [5.93, 5.995, 17.496], [9.291, 0.221, 19.923], [3.876, 9.347, 14.462], [3.436, 7.822, 15.594], [5.22, 9.216, 17.712], [0.117, 5.166, 11.02], [6.901, 8.087, 14.994], [2.093, 10.271, 14.811], [7.781, 5.262, 17.046], [9.36, 7.556, 13.778], [0.433, 2.449, 12.887], [0.516, 10.103, 13.564], [6.138, 9.088, 12.236], [7.577, 0.37, 13.842], [9.592, 6.191, 19.806], [5.751, 9.857, 15.216], [10.273, 8.306, 15.379]]}, "structure_after_r2SCAN": {"cell_angstrom": [10.5, 10.5, 29.0], "elements": "O Si O Si O O O Si Si Si Si O O O O O O O Si O O O O O O O O Si Si O O O Si Si Si Si O O O O O Si O Si Si O O Si O O O Si Si Si O O Si O O O O O O O O O O Si Si O O Si O O O Hf Hf O O O O Hf Hf O O Hf O O O Hf Hf O Hf O O O O O O Hf Hf Hf O Hf Hf O O O O O O O O O Hf Hf Hf O O O O Hf Hf O O O Hf O O Hf O Hf Hf O Hf O O O O Hf O O O O O O O O Mg O O O Mg Mg O O Mg Mg O Mg Mg Mg Mg Mg Mg Mg O O", "tags": "000111001000100001110011001000101100001100001110000111111100111110111110122111221122221221111121112222111211111111122221222222111121212122122222111111111111111111111111", "positions_angstrom": [[5.39, 8.342, 5.946], [2.246, 3.444, 6.03], [2.34, 6.485, 8.014], [3.565, 8.871, 11.013], [8.349, 2.213, 9.725], [5.695, 4.697, 15.148], [1.194, 2.421, 5.313], [0.856, 8.887, 6.529], [8.807, 3.698, 9.484], [4.861, 2.137, 6.645], [2.404, 6.354, 6.385], [0.125, 1.775, 7.638], [9.671, 9.146, 10.373], [1.341, 10.381, 6.091], [5.27, 7.155, 8.262], [6.27, 3.005, 6.657], [5.158, 4.375, 8.505], [3.632, 3.776, 10.404], [1.987, 0.951, 11.055], [7.861, 2.526, 12.148], [3.773, 2.955, 5.738], [7.704, 4.504, 8.541], [0.597, 8.608, 12.495], [3.501, 3.998, 13.22], [3.962, 6.274, 6.017], [1.108, 8.76, 8.126], [2.716, 7.762, 10.178], [6.443, 4.4, 7.51], [5.823, 9.786, 6.56], [7.312, 9.922, 5.971], [7.424, 0.023, 10.46], [1.628, 7.661, 5.79], [8.202, 4.071, 12.404], [7.03, 1.586, 11.013], [0.986, 2.712, 8.618], [5.941, 8.342, 9.118], [6.418, 5.698, 6.518], [5.719, 9.681, 8.189], [2.831, 10.205, 10.491], [6.996, 5.053, 12.846], [4.353, 1.982, 8.196], [0.433, 1.247, 6.134], [5.031, 0.62, 6.087], [8.786, 10.09, 6.524], [10.264, 7.964, 11.311], [5.159, 8.618, 10.494], [5.481, 7.01, 14.246], [1.553, 7.498, 9.028], [9.752, 8.802, 6.261], [9.444, 0.815, 5.672], [1.853, 4.984, 5.695], [2.813, 3.722, 14.685], [2.899, 3.439, 11.815], [6.062, 10.213, 16.622], [0.692, 0.82, 11.965], [1.317, 3.008, 14.654], [6.526, 5.76, 14.241], [3.023, 1.829, 11.963], [0.121, 3.906, 9.265], [8.699, 10.322, 8.139], [7.524, 8.209, 9.356], [8.803, 4.53, 10.916], [6.209, 0.868, 12.295], [0.402, 6.939, 10.038], [1.66, 1.811, 9.725], [2.088, 3.343, 7.629], [1.341, 3.899, 11.806], [8.384, 9.618, 9.549], [4.705, 3.087, 9.38], [5.875, 2.437, 10.25], [7.838, 6.448, 14.981], [5.295, 6.881, 6.66], [7.389, 9.233, 16.54], [7.109, 1.172, 23.514], [6.78, 9.922, 21.701], [4.148, 6.511, 15.941], [1.732, 1.465, 16.233], [3.038, 5.004, 19.555], [9.549, 1.176, 23.463], [4.252, 9.928, 21.505], [2.893, 0.825, 19.543], [4.861, 6.286, 19.13], [0.418, 4.672, 21.99], [1.858, 4.67, 23.516], [4.299, 8.176, 23.463], [8.254, 6.422, 23.09], [0.176, 4.953, 19.48], [7.108, 4.672, 23.518], [1.531, 2.922, 21.702], [3.117, 2.945, 19.409], [9.274, 8.445, 17.092], [6.821, 3.817, 17.422], [9.237, 2.873, 15.287], [9.631, 9.807, 18.426], [1.858, 1.171, 23.516], [7.708, 9.115, 13.334], [0.319, 7.993, 19.934], [0.259, 1.2, 19.872], [6.781, 2.923, 21.702], [3.003, 6.421, 23.091], [3.004, 9.92, 23.09], [5.668, 4.673, 21.991], [0.721, 7.538, 17.458], [5.684, 2.871, 16.144], [1.135, 9.956, 19.197], [1.53, 9.922, 21.701], [4.571, 2.87, 18.137], [5.894, 4.641, 19.866], [9.419, 4.018, 13.482], [6.386, 1.207, 17.136], [10.294, 1.815, 16.688], [8.429, 2.303, 19.062], [9.606, 1.27, 14.08], [5.44, 8.103, 19.862], [10.179, 3.17, 18.4], [0.417, 1.172, 21.99], [8.254, 2.922, 23.091], [9.549, 4.677, 23.46], [9.503, 2.929, 21.506], [3.622, 2.541, 15.542], [7.109, 8.172, 23.515], [0.418, 8.172, 21.988], [8.254, 9.922, 23.09], [1.858, 8.17, 23.514], [9.502, 9.931, 21.504], [9.502, 6.43, 21.504], [1.727, 6.707, 19.0], [1.702, 10.298, 17.339], [8.483, 6.907, 18.016], [4.329, 9.872, 19.411], [1.531, 6.42, 21.701], [6.484, 2.798, 19.118], [5.668, 8.172, 21.99], [5.734, 1.034, 19.884], [5.667, 1.171, 21.989], [7.33, 2.426, 14.997], [6.781, 6.421, 21.704], [9.549, 8.177, 23.46], [2.704, 8.583, 19.46], [3.003, 2.921, 23.092], [4.253, 2.927, 21.507], [4.298, 4.676, 23.462], [4.299, 1.173, 23.462], [4.252, 6.43, 21.506], [9.47, 6.766, 12.044], [9.357, 4.199, 16.879], [1.707, 2.844, 18.002], [3.997, 9.023, 12.538], [1.533, 8.739, 16.016], [3.342, 6.727, 17.81], [2.843, 5.097, 15.49], [5.739, 6.346, 17.334], [8.87, 0.49, 19.746], [3.69, 9.674, 14.332], [3.23, 8.107, 15.387], [4.895, 9.625, 17.546], [0.141, 5.257, 11.133], [6.712, 8.443, 14.828], [1.938, 10.573, 14.786], [7.615, 5.56, 16.949], [9.178, 7.714, 13.77], [0.308, 2.508, 12.901], [0.324, 10.201, 13.631], [6.144, 9.47, 12.107], [7.612, 0.798, 13.703], [9.378, 6.514, 19.614], [5.546, 10.149, 15.058], [10.11, 8.706, 15.237]]}, "run_times": ["melt and quench of 2 cells with the learned potential PET-MAD, 64 runs (168 atoms): 2,048 to 5,435 s each on 4 vCPUs (AMD EPYC, Intel Xeon).", "r²SCAN relaxation, 128 runs (168 atoms): 111 to 1,016 s each on 16 vCPUs (AMD EPYC, Intel Xeon).", "HSE06 single point, 4 runs (168 atoms): 385 to 671 s each on 16 vCPUs (AMD EPYC, Intel Xeon)."]}